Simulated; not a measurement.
{"formula": "Ce2Hf2O5S2", "space_group": "I4/mmm", "property": "orbital make-up of the electronic states", "method": {"name": "r²SCAN, with Löwdin's projections of the states", "program": "our DFT code", "known_error": "In our tests on 61 crystals, our DFT code and VASP agreed within 0.05 eV on a centre and 1 point on a share nine times in ten, but another choice of orbitals often changes a share by 10 to 60% of itself, and typically moves a centre by 0.1 eV, or by 0.3 for an early metal's d and 0.7 for a metal's p."}, "notes": ["Our DFT code projects the states on free atoms' orbitals, made orthogonal by Löwdin's method, and our own script averages over energy, so counts and shares are approximate.", "A shell's centre is the mean energy of the middle 80% of its filled states, over all its element's atoms, and its marks are the means around their 10% and 90% points. Its count includes its share of the bonds, so a formally empty shell has one too.", "What a shell has below the lowest energy that is counted, as in the 2s bands of N, O and F, is left out, so its count can be short.", "Energies are from the valence-band top, and states are counted down to −12 eV. A shell may have gaps between its marks, so its centre is a mean and needn't be a level. Weight in a distant band can pull a mark far out, and the centre too.", "The shares of the highest filled and the lowest empty state are means over any states that are degenerate with them. Those within 0.3 eV can differ, since a flatter band nearby can outweigh that state.", "The rest of the states lies in shells that aren't named, such as most elements' outer s, or in no orbital, as between the atoms. Most metals' empty p shells aren't projected on, so their neighbours' counts and shares take in part of that weight.", "The d shell of Ce is wide enough to take in part of the neighbours' states, so its weight in the filled states can be too high.", "These states are calculated without spin–orbit coupling, which would split Ce 4f and Hf 5d.", "The remaining notes are on the crystal's structure and ground state.", "r²SCAN leaves the 4f electron of trivalent Ce at the Fermi level, which can make an insulator a metal. A partly filled 4f shell has several states in r²SCAN, and a calculation can end in one that is up to 0.1 eV per atom above the lowest.", "Beside the open 4f shell of trivalent Ce, Eu or Yb, the gap in r²SCAN usually opens at the 4f levels, and was 4 to 8 times too narrow in our tests on five oxides.", "r²SCAN can choose the wrong magnetic order, or give one to a crystal that really has none."], "values": {"filled_shells": {"Ce 5d": {"electrons_per_atom": 1.3, "centre_eV": -4.59, "lower_mark_eV": -6.4, "upper_mark_eV": -2.9}, "Ce 4f": {"electrons_per_atom": 1.2, "centre_eV": -0.52, "lower_mark_eV": -3.6, "upper_mark_eV": -0.1}, "Hf 5d": {"electrons_per_atom": 1.7, "centre_eV": -6.14, "lower_mark_eV": -6.9, "upper_mark_eV": -4.7}, "O 2p": {"electrons_per_atom": 4.9, "centre_eV": -5.36, "lower_mark_eV": -6.8, "upper_mark_eV": -3.9}, "S 3p": {"electrons_per_atom": 4.6, "centre_eV": -3.42, "lower_mark_eV": -5.0, "upper_mark_eV": -2.5}}, "shares_within_0.3_eV_of_the_valence_band_top_percent": {"Ce 4f": 98, "Ce 5d": 1, "O 2p": 1}, "shares_within_0.3_eV_of_the_conduction_band_bottom_percent": {"Ce 4f": 81, "Ce 5d": 14, "O 2p": 1, "Hf 5d": 1, "the rest": 3}, "shares_of_the_highest_filled_state_percent": {"Ce 4f": 96, "S 3p": 3, "O 2p": 1}, "shares_of_the_lowest_empty_state_percent": {"Ce 5d": 54, "Ce 4f": 33, "O 2p": 4, "Hf 5d": 1, "the rest": 8}, "other_spins_edge_below_the_valence_band_top_eV": 2.04, "other_spins_edge_above_the_conduction_band_bottom_eV": 0.17, "top_and_bottom_have_opposite_spins": false}, "structure": {"cell": {"a": 3.999, "c": 24.042}, "sites": [["Ce", "4e", 0, 0, 0.3293], ["Hf", "4e", 0, 0, 0.0805], ["O", "2a", 0, 0, 0], ["O", "8g", 0, 0.5, 0.1029], ["S", "4e", 0, 0, 0.2046]], "relaxed_in": "r²SCAN", "starting_structure": "a calculated one from the Alexandria database"}, "ground_state": {"method": "r²SCAN", "program": "our DFT code", "energy_above_hull_meV_per_atom": 0, "magnetic_order": "ferromagnetic", "kind_of_order_is_decided_in_this_method": false}, "run_times": {"this_property": ["Our DFT code, r²SCAN single point with density of states (11 atoms, 8×8×8 k-mesh, 14×14×14 k-mesh for the density of states, spin-polarised): 4.9 min on 16 vCPUs (Intel Xeon)."]}}